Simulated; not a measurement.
{"formula": "Na2Pb3PuSe6", "space_group": "C2/m", "property": "orbital make-up of the electronic states", "method": {"name": "r²SCAN+rVV10, with Löwdin's projections of the states", "program": "our DFT code", "known_error": "In our tests on 61 crystals, our DFT code and VASP agreed within 0.05 eV on a centre and 1 point on a share nine times in ten, but another choice of orbitals often changes a share by 10 to 60% of itself, and typically moves a centre by 0.1 eV, or by 0.3 for an early metal's d and 0.7 for a metal's p."}, "notes": ["Our DFT code projects the states on free atoms' orbitals, made orthogonal by Löwdin's method, and our own script averages over energy, so counts and shares are approximate.", "A shell's centre is the mean energy of the middle 80% of its filled states, over all its element's atoms, and its marks are the means around their 10% and 90% points. Its count includes its share of the bonds, so a formally empty shell has one too.", "Energies are from the valence-band top, and states are counted down to −12 eV, or −17 for Pb 6s, Pb 6p, Pu 6d and Se 4p. A shell may have gaps between its marks, so its centre is a mean and needn't be a level. Weight in a distant band can pull a mark far out, and the centre too.", "In reality the 5f states of Pu are much changed by spin–orbit coupling and by correlation, which are left out, so their figures are only a rough guide.", "The shares of the highest filled and the lowest empty state are means over any states that are degenerate with them. Those within 0.3 eV can differ, since a flatter band nearby can outweigh that state.", "The rest of the states lies in shells that aren't named, such as most elements' outer s, or in no orbital, as between the atoms. Most metals' empty p shells aren't projected on, so their neighbours' counts and shares take in part of that weight.", "The d shell of Pu is wide enough to take in part of the neighbours' states, so its weight in the filled states can be too high.", "These states are calculated without spin–orbit coupling, which would split Pb 6p and Se 4p, and could mix or swap the make-up of the band edges.", "The remaining notes are on the crystal's structure and ground state.", "A partly filled 5f shell has several states in r²SCAN, and a calculation can end in one that is up to 0.1 eV per atom above the lowest, with another gap and another ranking of the magnetic orders.", "r²SCAN puts the filled 5f levels of plutonium too high and the empty ones too low, so the real gap may be much wider than r²SCAN's. The ground state leaves out spin–orbit coupling, which may narrow or close its gap.", "r²SCAN+rVV10 can choose the wrong magnetic order, or give one to a crystal that really has none."], "caution": "The crystal's structure or ground state is in some doubt; see the notes after the results.", "values": {"filled_shells": {"Pb 6s": {"electrons_per_atom": 1.9, "centre_eV": -7.01, "lower_mark_eV": -8.9, "upper_mark_eV": -1.0}, "Pb 6p": {"electrons_per_atom": 1.6, "centre_eV": null, "lower_mark_eV": null, "upper_mark_eV": -1.5}, "Pu 6d": {"electrons_per_atom": 2.4, "centre_eV": null, "lower_mark_eV": null, "upper_mark_eV": -1.0}, "Pu 5f": {"electrons_per_atom": 5.1, "centre_eV": -1.39, "lower_mark_eV": -2.2, "upper_mark_eV": -0.4}, "Se 4p": {"electrons_per_atom": 4.6, "centre_eV": -1.98, "lower_mark_eV": -3.9, "upper_mark_eV": -0.7}}, "shares_within_0.3_eV_of_the_valence_band_top_percent": {"Se 4p": 56, "Pu 5f": 28, "Pb 6s": 11, "Pu 6d": 2, "Pb 6p": 1, "the rest": 2}, "shares_within_0.3_eV_of_the_conduction_band_bottom_percent": {"Pu 5f": 73, "Se 4p": 20, "Pb 6p": 3, "Pb 6s": 1, "the rest": 2}, "shares_of_the_highest_filled_state_percent": {"Se 4p": 55, "Pu 5f": 33, "Pb 6s": 11, "the rest": 1}, "shares_of_the_lowest_empty_state_percent": {"Pu 5f": 82, "Se 4p": 12, "Pb 6p": 3, "Pb 6s": 1, "the rest": 2}}, "structure": {"cell": {"a": 7.385, "b": 12.647, "c": 7.392, "beta": 108.83}, "sites": [["Na", "4g", 0, 0.167, 0], ["Pb", "2c", 0, 0, 0.5], ["Pb", "4h", 0, 0.3343, 0.5], ["Pu", "2b", 0, 0.5, 0], ["Se", "4i", 0.2637, 0, 0.2442], ["Se", "8j", 0.2366, 0.3429, 0.231]], "relaxed_in": "r²SCAN+rVV10", "starting_structure": "a calculated one from the Alexandria database"}, "ground_state": {"method": "r²SCAN+rVV10", "program": "our DFT code", "energy_above_hull_meV_per_atom": 8, "magnetic_order": "antiferromagnetic"}, "notes_on_the_results": {"notes": ["Part of Pb 6p lies far down, among the s bands, which pull its lower mark down to −11.6 eV, and can pull its centre too, which comes out at −3.64 eV, so neither is given as a value.", "Part of Pu 6d lies far down, among the s bands, which pull its lower mark down to −12.3 eV, and can pull its centre too, which comes out at −4.35 eV, so neither is given as a value.", "The remaining notes are on the crystal's structure and ground state.", "The ground state's moments on plutonium are the spins alone, without the orbital moments that spin–orbit coupling brings. The real moments on plutonium, and their order, may be quite different, or they may vanish."]}, "run_times": {"this_property": ["Our DFT code, r²SCAN+rVV10 single point with density of states (24 atoms, 36 k-points, 288-point k-mesh for the density of states, spin-polarised): 4.1 min on 16 vCPUs (Intel Xeon)."]}}